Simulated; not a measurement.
{"formula": "Sc4NIBr4", "space_group": "C2/m", "property": "plasma frequency and Fermi velocity", "method": {"name": "r²SCAN+rVV10", "program": "The DFT code and BoltzTraP2 26.3.1", "known_error": "In our tests on 28 metals, its plasma frequencies missed the measured ones by 13% in the median and were mostly too high, most of all in the magnets Fe and FeSn, at 1.7 and 2.6 times the measured."}, "caution": "Some of these results are doubtful; see the notes after them.", "structure": {"cell": {"a": 16.649, "b": 3.606, "c": 7.849, "beta": 103.6}, "sites": [["Sc", "4i", 0.132, 0, 0.0657], ["Sc", "4i", 0.5006, 0, 0.1838], ["N", "2a", 0, 0, 0], ["I", "2c", 0, 0, 0.5], ["Br", "4i", 0.3326, 0, 0.1647], ["Br", "4i", 0.3334, 0, 0.6734]], "relaxed_in": "r²SCAN+rVV10", "starting_structure": "a calculated one from the Open Quantum Materials Database"}, "values": {"plasma_frequency_eV": null, "rms_fermi_velocity_1e5_m_per_s": null, "resistivity_times_mean_free_path_1e-16_ohm_m2": null}, "ground_state": {"method": "r²SCAN+rVV10", "program": "dft", "energy_above_hull_meV_per_atom": 23, "magnetic_order": "none"}, "notes_on_the_results": {"notes": ["The sums over the Fermi surface are at 300 K, without spin–orbit coupling. The plasma frequency is Drude's, unscreened. All electrons are taken to have one mean free path λ, which isn't calculated. Correlations that make electrons heavier are left out. The figures below failed a check, so they are only a guide, and aren't given as values.", "The plasma frequency is 2.31 eV along b and 0.16 across that direction, with a root mean square of 1.34. The root-mean-square velocity is 3.17 × 10⁵ m/s. On their own k-mesh, these sums have 0.16 states per eV and atom at the Fermi level.", "The resistivity times λ is 32.6 × 10⁻¹⁶ Ω m² along b, 3400 at 8° from [10−1] and 4300 at 30° from the normal to the ab plane, with a harmonic mean of 96.3. A product of over 999 isn't given as a value, since it is only rough, and the k-mesh's noise can make it far too low.", "These figures aren't quite converged: between the two densest k-meshes that were used, the lowest, the middle and the highest plasma frequency differ by 0.01, 0.00 and 0.08 eV, and their root mean square by 3%.", "A plasma frequency under 0.2 eV may be mostly the k-mesh's noise.", "These figures fail our check of the slopes at some points, where the interpolated ones are about 7% too shallow.", "The remaining notes are on the crystal's structure and ground state.", "The crystal's strongest bonds, judged by their lengths, formed layers before its relaxation, and now form a three-dimensional network.", "The ground state's bands, in r²SCAN+rVV10, touch or overlap only slightly, and that functional can close a real gap."]}, "run_times": {"this_property": ["r²SCAN+rVV10 single point with band energies, 16 runs (10 atoms, 192 k-points): from 9 s (bands at 320 k-points) to 70 s (bands at 2,906 k-points) on 16 vCPUs, summing to 9.7 min.", "BoltzTraP2, band interpolation and Boltzmann transport, 4 runs (10 atoms, 2 bands): from 2 s (112 irreducible k-points) to 13 s (2,018 irreducible k-points) on 4 vCPUs (Intel Xeon), summing to 20 s.", "BoltzTraP2, band interpolation and Boltzmann transport, 2 runs (10 atoms, 2 bands): 63 s (5,811 irreducible k-points) and 19 min (16,704 irreducible k-points) on 32 vCPUs.", "Together these used 13 vCPU-hours."]}}